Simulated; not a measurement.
{"formula": "Ge3MoF9", "space_group": "Cc", "property": "band gap and magnetic moments under pressure", "method": {"name": "r²SCAN+U (U = 2.7 eV on Mo), from cells of slightly less and more volume with the shape and atoms relaxed, at 0 K", "program": "dft", "known_error": "In our tests of r²SCAN on nine mostly stiff crystals without moments, the gap's dE/d ln V was on average 1.0 eV from the measured one and its dE/dP 7 meV per GPa, though a soft crystal's error per GPa can be many times that, and those tests say nothing of a magnet's slopes."}, "notes": ["The remaining notes are on the crystal's structure and ground state.", "The gap in r²SCAN+U may be too narrow, but a U on Mo or W can also open a gap in a crystal that is really a metal.", "r²SCAN+U can choose the wrong magnetic order, or give one to a crystal that really has none."], "caution": "Some of these results are doubtful; see the notes after them.", "values": {"gap_slope_with_pressure_meV_per_GPa": null, "gap_slope_with_log_volume_eV": 0.67, "least_direct_gap_slope_with_log_volume_eV": 0.75, "log_moment_slope_with_log_volume": 0.01, "hydrostatic_bulk_modulus_GPa": null}, "structure": {"cell": {"a": 13.357, "b": 7.62, "c": 10.141, "beta": 119.85}, "sites": [["Ge", "4a", 0, 0.0436, 0], ["Ge", "4a", 0.0662, 0.371, 0.7869], ["Ge", "4a", 0.2811, -0.0006, 0.9059], ["Mo", "4a", 0.2753, 0.3764, 0.6292], ["F", "4a", 0.0308, 0.2708, 0.9784], ["F", "4a", 0.1274, 0.1368, 0.8225], ["F", "4a", 0.2183, 0.1035, 0.2251], ["F", "4a", 0.1307, 0.398, 0.6517], ["F", "4a", 0.1933, 0.1927, 0.4617], ["F", "4a", 0.2122, 0.4352, -0.0487], ["F", "4a", 0.3614, 0.4325, 0.2977], ["F", "4a", 0.338, 0.2012, 0.8001], ["F", "4a", 0.4185, 0.3595, 0.5988]], "relaxed_in": "r²SCAN+U (U = 2.7 eV on Mo)", "starting_structure": "a calculated one from the Alexandria database"}, "ground_state": {"method": "r²SCAN+U", "program": "dft", "energy_above_hull_meV_per_atom": 47, "band_gap_eV": 4.06, "magnetic_order": "ferromagnetic", "kind_of_order_is_decided_in_this_method": false}, "notes_on_the_results": {"notes": ["With 2% less and more volume (steps of 0.02 in ln V), and the shape and atoms relaxed, in the same magnetic order, the pressure changes by +0.22 and −0.19 GPa, which is a bulk modulus of 10.2 GPa. Each 1% of volume changes a by 0.68%, b by 0.19% and c by 0.01%, and the angles too. Since layers, chains and molecules are too easily squeezed without dispersion forces, that modulus can't be trusted, and nor can a slope per GPa, so neither counts as a result.", "The r²SCAN+U gap changes by −14 meV when squeezed and by +13 meV when stretched, so dE/d ln V is 0.67 eV and dE/dP is −65.8 meV per GPa.", "The least direct gap changes by −16 meV when squeezed and by +14 meV when stretched, so its dE/d ln V is 0.75 eV and its dE/dP is −73.5 meV per GPa.", "The integral of the spin density's size, which is 0.24 μB per atom, changes by −0.01% when squeezed and by +0.01% when stretched, so d ln m/d ln V is 0.01. The net moment doesn't change.", "A slope of under 1 eV in the volume is within the method's error, so even its sign is unsure.", "The remaining notes are on the crystal's structure and ground state.", "The crystal's relaxation moved far from the starting structure.", "The magnetic order is undecided, since the lowest states are too close to rank with confidence.", "The gap depends on the order: in r²SCAN+U and on the same k-points, another state, with opposed spins and no net moment, has a gap that is 0.13 eV wider."]}, "run_times": {"this_property": ["r²SCAN+U relaxation in a fixed cell, 9 runs (26 atoms, 100 k-points, spin-polarised): from 45 s (1 step) to 6.2 min (8 steps) on 16 vCPUs, summing to 23 min.", "r²SCAN+U single point with band energies, 3 runs (26 atoms, 100 k-points, bands at 37 k-points, spin-polarised): 41 to 73 s each on 16 vCPUs, summing to 2.8 min.", "Together these used 7.0 vCPU-hours."]}}